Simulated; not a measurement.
{"formula": "CsMo4O4(P3O10)(P2O7)2", "space_group": "P-1", "property": "effective masses", "method": {"name": "r²SCAN+U without spin–orbit coupling or phonons, as the bare bands' conductivity masses, averaged over each edge's carriers at 300 K", "program": "The DFT code and BoltzTraP2 26.3.1"}, "notes": ["A carrier's mass is the harmonic mean over directions.", "The distance to the next band is the least at one k-point, among the states within 0.1 eV of the edge.", "The moments are held in their order, which a real crystal may have lost at 300 K. Another order, even of nearly the same energy, can halve or double a heavy mass.", "Values are capped at 50 mₑ. A heavier mass is only rough, and the interpolation's noise can make it far too light.", "The calculated cell is nearly 2 copies of a smaller one. That folds the bands, so the next band can be the same one, brought from another wavevector.", "These masses can depend strongly on the U, and with the same U two codes differed by a quarter in one of our tests. Real carriers in such a crystal may hop as small polarons, which are left out.", "The remaining notes are on the crystal's structure and ground state.", "The gap in r²SCAN+U may be too narrow, but a U on Mo or W can also open a gap in a crystal that is really a metal.", "r²SCAN+U can choose the wrong magnetic order, or give one to a crystal that really has none.", "A U can give moments to a compound with one d electron that really has none, as it does the metal SrVO₃, and VO₂, whose ions really pair."], "caution": "Some of these results are doubtful; see the notes after them.", "structure": {"cell": {"a": 9.525, "b": 10.787, "c": 12.585, "alpha": 94.43, "beta": 102.72, "gamma": 103.69}, "sites": [["Cs", "2i", 0.019, 0.217, 0.2665], ["Mo", "2i", 0.2546, 0.4837, 0.6193], ["Mo", "2i", 0.2703, 0.4825, 0.1021], ["Mo", "2i", 0.2716, 0.0201, 0.5922], ["Mo", "2i", 0.2734, 0.0086, 0.0949], ["P", "2i", 0.0421, 0.5868, 0.2532], ["P", "2i", 0.0575, 0.689, 0.0444], ["P", "2i", 0.0884, 0.699, 0.4746], ["P", "2i", 0.3735, 0.0557, 0.8588], ["P", "2i", 0.3874, 0.0695, 0.3614], ["P", "2i", 0.4237, 0.2849, 0.757], ["P", "2i", 0.4545, 0.2842, 0.2364], ["O", "2i", 0.0035, 0.6683, 0.1558], ["O", "2i", 0.0794, 0.3315, 0.5389], ["O", "2i", 0.0838, 0.3316, 0.0465], ["O", "2i", 0.0966, 0.4936, 0.7244], ["O", "2i", 0.1173, 0.0658, 0.5958], ["O", "2i", 0.1197, 0.6993, 0.3541], ["O", "2i", 0.1338, 0.0778, 0.0946], ["O", "2i", 0.145, 0.5925, 0.0255], ["O", "2i", 0.1497, 0.8248, 0.0552], ["O", "2i", 0.1504, 0.5147, 0.2308], ["O", "2i", 0.1612, 0.8311, 0.5362], ["O", "2i", 0.1529, 0.5964, 0.526], ["O", "2i", 0.2729, 0.0108, 0.934], ["O", "2i", 0.285, 0.0567, 0.4389], ["O", "2i", 0.3038, 0.9711, 0.7471], ["O", "2i", 0.3081, 0.9805, 0.2538], ["O", "2i", 0.3225, 0.3735, 0.7342], ["O", "2i", 0.3533, 0.3735, 0.212], ["O", "2i", 0.3515, 0.4548, 0.0027], ["O", "2i", 0.358, 0.1985, 0.8415], ["O", "2i", 0.3664, 0.4569, 0.5416], ["O", "2i", 0.3824, 0.6448, 0.721], ["O", "2i", 0.3993, 0.2151, 0.3337], ["O", "2i", 0.418, 0.1932, 0.6563], ["O", "2i", 0.416, 0.6453, 0.1878], ["O", "2i", 0.4345, 0.1808, 0.1413], ["O", "2i", 0.4599, 0.9441, 0.5908], ["O", "2i", 0.4645, 0.9356, 0.0976]], "relaxed_in": "r²SCAN+U (U = 2.7 eV on Mo)", "starting_structure": "a calculated one from the Materials Project"}, "values": {"electron_mass_mₑ": 46, "electron_masses_by_direction_mₑ": {"along b": 17, "at 12° from the normal to the ab plane": "over 50", "at 18° from a": "over 50"}, "electron_density_of_states_mass_mₑ": 16, "effective_density_of_conduction_states_at_300_K_per_cm3": 1.6e+21, "distance_to_the_next_conduction_band_of_its_spin_eV": 0.0, "hole_mass_mₑ": 26, "hole_masses_by_direction_mₑ": {"at 10° from c": 13, "at 14° from b": 28, "at 3° from the normal to the bc plane": "over 50"}, "hole_density_of_states_mass_mₑ": 8.4, "effective_density_of_valence_states_at_300_K_per_cm3": 6.1e+20, "distance_to_the_next_valence_band_of_its_spin_eV": 0.05}, "ground_state": {"method": "r²SCAN+U", "program": "dft", "energy_above_hull_meV_per_atom": 0, "magnetic_order": "antiferromagnetic", "kind_of_order_is_decided_in_this_method": false}, "notes_on_the_results": {"notes": ["Electrons: 17.1 mₑ along b, 220 at 12° from the normal to the ab plane and 340 at 18° from a, with a harmonic mean of 45.6. Their density-of-states mass, with all bands and valleys, is 15.8 mₑ. At the edge's own wavevector, the next band of its spin lies 0.02 eV higher. Among the states within 0.1 eV of the edge, that vertical distance falls to zero.", "Holes: 13.4 mₑ at 10° from c, 28.3 at 14° from b and 270 at 3° from the normal to the bc plane, with a harmonic mean of 26.3. Their density-of-states mass, with all bands and valleys, is 8.37 mₑ. At the edge's own wavevector, the next band of its spin lies 0.11 eV lower. Among the states within 0.1 eV of the edge, that vertical distance falls to about 0.05 eV.", "The remaining notes are on the crystal's structure and ground state.", "The magnetic order is undecided, since the lowest states are too close to rank with confidence.", "The gap depends on the order: in r²SCAN+U and on the same k-points, another state, with a net moment of 1.0 μB per formula unit, has a gap that is 0.06 eV narrower."], "on_the_method": {"known_error": "We have no test on magnets or on bands as narrow as its electrons' and holes', whose masses depend strongly on the functional and the U, and whose real carriers often hop as small polarons."}}, "run_times": {"this_property": ["r²SCAN+U single point with band energies, 9 runs (80 atoms, 40 k-points, spin-polarised): from 3.7 min (bands at 1 k-point) to 32 min (bands at 160 k-points) on 16 vCPUs, summing to 2.5 h.", "BoltzTraP2, band interpolation and Boltzmann transport (80 atoms, 24 bands, 232 irreducible k-points): 7 s on 4 vCPUs (AMD EPYC).", "Together these used 41 vCPU-hours."]}}